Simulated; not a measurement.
{"formula": "TaMoRh6", "space_group": "P4/mmm", "property": "orbital make-up of the electronic states", "method": {"name": "r²SCAN, with Löwdin's projections of the states", "program": "our DFT code", "known_error": "In our tests on 61 crystals, our DFT code and VASP agreed within 0.05 eV on a centre and 1 point on a share nine times in ten, but another choice of orbitals often changes a share by 10 to 60% of itself, and typically moves a centre by 0.1 eV, or by 0.3 for an early metal's d and 0.7 for a metal's p."}, "notes": ["Our DFT code projects the states on free atoms' orbitals, made orthogonal by Löwdin's method, and our own script averages over energy, so counts and shares are approximate.", "A shell's centre is the mean energy of the middle 80% of its filled states, over all its element's atoms, and its marks are the means around their 10% and 90% points. Its count includes its share of the bonds, so a formally empty shell has one too.", "Energies are from the Fermi level, and states are counted down to −12 eV, or −17 for Ta 5d and Mo 4d. A shell may have gaps between its marks, so its centre is a mean and needn't be a level. Weight in a distant band can pull a mark far out, and the centre too.", "Densities of states are of both spins, and are converged to about 5%, except beside narrow peaks and in dips. Those at the Fermi level are averaged over about 0.1 eV, so beside a steep edge they take in its tail.", "The rest of the states lies in shells that aren't named, such as most elements' outer s, or in no orbital, as between the atoms. Most metals' empty p shells aren't projected on, so their neighbours' counts and shares take in part of that weight.", "These states are calculated without spin–orbit coupling, which would split Ta 5d."], "structure": {"cell": {"a": 5.442, "c": 3.845}, "sites": [["Ta", "1a", 0, 0, 0], ["Mo", "1c", 0.5, 0.5, 0], ["Rh", "2f", 0, 0.5, 0], ["Rh", "4k", 0.2536, 0.2536, 0.5]], "relaxed_in": "r²SCAN", "starting_structure": "a calculated one from the Alexandria database"}, "values": {"filled_shells": {"Ta 5d": {"electrons_per_atom": 3.7, "centre_eV": -3.56, "lower_mark_eV": -5.8, "upper_mark_eV": -1.1}, "Mo 4d": {"electrons_per_atom": 5.0, "centre_eV": -3.54, "lower_mark_eV": -5.8, "upper_mark_eV": -1.1}, "Rh 4d": {"electrons_per_atom": 8.2, "centre_eV": -3.3, "lower_mark_eV": -5.5, "upper_mark_eV": -1.1}}, "states_at_the_fermi_level_per_eV_per_atom": 0.58, "mean_states_per_eV_per_atom_in_ranges_from_the_fermi_level": {"−1.5 to 0 eV": 0.83, "−0.3 to 0 eV": 0.48, "0 to 0.3 eV": 0.75, "0 to 1.5 eV": 0.97}, "shares_at_the_fermi_level_percent": {"Rh 4d": 78, "Mo 4d": 11, "Ta 5d": 5, "the rest": 6}, "states_at_the_fermi_level_per_eV_per_atom_of_its_element": {"Ta 5d": 0.24, "Mo 4d": 0.51, "Rh 4d": 0.6}}, "ground_state": {"method": "r²SCAN", "program": "our DFT code", "energy_above_hull_meV_per_atom": 28, "magnetic_order": "none"}, "notes_on_the_results": {"notes": ["Within 1.5 eV of the Fermi level the density of states, per eV and atom and averaged over about 0.1 eV, is highest (1.39) at the lower end of that range. Within 1.5 eV of the Fermi level it is lowest (0.47) at −0.20 eV."]}, "run_times": {"this_property": ["Our DFT code, r²SCAN single point with density of states (8 atoms, 441 k-points, 2,448-point k-mesh for the density of states): 69 s on 4 vCPUs (Intel Xeon)."]}}